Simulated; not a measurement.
{"formula": "Np3S5", "space_group": "Pnma", "property": "relaxed structure and formation energy", "method": {"name": "r²SCAN", "program": "dft", "known_error": "On compounds of Pa to Cm in our tests, with or without rVV10, it missed over 50 measured formation enthalpies by 0.07 to 0.08 eV per atom and 147 volumes by 2.2% on average."}, "notes": ["A learned potential took the relaxation's first steps, and DFT finished it. No distortion of lower symmetry was looked for, except any that an order of spins or orbitals brings, so the crystal may be unstable against one.", "The values with spin–orbit coupling rest on a further run, with no atom moved and the spins started along c. All the others leave it out. With Pa to Cm we haven't tested the coupling's effect on the formation energy against measurement, and it can differ much between functionals and between programs.", "The hull is built from a list of measured and predicted phases of these elements, in the same method. Most of those were relaxed by a learned potential and then loosely by DFT, which in a few left the potential's cell as it was.", "In our tests the cohesive energies of Th to Cm missed by up to 1 eV per atom.", "A label such as Np1 counts that element's sites, in the structure's order.", "The formation energy is relative to α-Np and orthorhombic S₈.", "Our list of phases has no other structure of this formula, so none was compared.", "A partly filled 5f shell has several states in r²SCAN, and a calculation can end in one that is up to 0.1 eV per atom above the lowest, with another gap and another ranking of the magnetic orders.", "The moments on neptunium are the spins alone, without the orbital moment, which opposes the spin and is usually as large or larger. The real moments on neptunium, and their order, may be quite different, or they may vanish.", "Neptunium has no stable isotope, so this crystal is radioactive.", "Its band edges weren't searched for again with spin–orbit coupling, so its gap with that may be too wide. Its two gaps alone don't show whether spin–orbit coupling has inverted the bands.", "With spin–orbit coupling a gap in r²SCAN is usually too narrow, unless the bands are inverted, so it needn't be nearer the real one than the gap without.", "r²SCAN can choose the wrong magnetic order, or give one to a crystal that really has none."], "caution": "Some of these results are doubtful; see the notes after them.", "structure": {"cell": {"a": 11.858, "b": 8.094, "c": 7.486}, "sites": [["Np", "4c", 0.0052, 0.25, 0.06], ["Np", "8d", 0.1761, 0.0026, 0.522], ["S", "4c", 0.0012, 0.25, 0.4563], ["S", "4c", 0.1883, 0.25, 0.8341], ["S", "4c", 0.2877, 0.25, 0.3081], ["S", "8d", 0.0967, 0.5373, 0.1665]], "relaxed_in": "r²SCAN", "before_relaxation": {"source": "a measured one from the Crystallography Open Database", "space_group": "Pnma", "cell": {"a": 11.743, "b": 8.048, "c": 7.411}, "sites": [["Np", "4c", 0.0083, 0.25, 0.0721], ["Np", "8d", 0.1765, 0.0008, 0.5284], ["S", "4c", 0.0011, 0.25, 0.4568], ["S", "4c", 0.1881, 0.25, 0.8332], ["S", "4c", 0.2844, 0.25, 0.3073], ["S", "8d", 0.0944, 0.5419, 0.1673]]}}, "values": {"formation_energy_eV_per_atom": -2.105, "energy_above_hull_meV_per_atom": 0, "cohesive_energy_eV_per_atom": 5.59, "band_gap_eV": 0.33, "gap_is_direct": true, "least_direct_gap_eV": 0.33, "density_g_per_cm3": 8.06, "volume_Å3_per_atom": 22.45, "magnetic_order": "ferromagnetic", "kind_of_order_is_decided_in_this_method": false, "net_moment_μB_per_formula_unit": 11.0, "formation_energy_with_spin_orbit_eV_per_atom": -2.048, "band_gap_with_spin_orbit_eV": 0.2, "dimensions_of_bonding": 3, "is_polar": false, "nearest_neighbours_Å": {"Np–S": 2.69}, "neighbours": {"Np1": "7 S at 2.69 to 2.97 Å [1 more S at 3.83 Å]", "Np2": "8 S at 2.84 to 3.08 Å", "S1": "5 Np (2 at 2.92, 2 at 2.94 and 1 at 2.97 Å)", "S2": "5 Np (1 at 2.75, 2 at 2.96 and 2 at 3.08 Å)", "S3": "5 Np (1 at 2.76, 2 at 2.89 and 2 at 2.99 Å)", "S4": "4 Np at 2.69 to 2.92 Å"}, "lowest_mixture_of_other_formulas": [{"formula": "Np2S3", "space_group": "Pnma", "share_of_atoms": 0.625, "formation_energy_eV_per_atom": -2.181, "structure_is_from": "the Materials Project"}, {"formula": "NpS2", "space_group": "Pbcm", "share_of_atoms": 0.375, "formation_energy_eV_per_atom": -1.862, "structure_is_from": "Alexandria"}], "energy_above_that_mixture_meV_per_atom": -43}, "measured": ["Measured at 100 K: a = 11.743 Å, b = 8.048 Å and c = 7.411 Å (Jin et al., Inorganic Chemistry, 2010; COD 4324351). The relaxed volume is 2.6% larger. In the measured cell, the relaxed fractional coordinates put every atom within 0.10 Å of its measured place.", "The measured magnetic order is antiferromagnetic, down to 5 K, by magnetic susceptibility, on crushed single crystals (Jin et al., Inorganic Chemistry, 2011).", "The measured Néel temperature is 35 K, by magnetic susceptibility, on crushed single crystals (Jin et al., Inorganic Chemistry, 2011).", "The measured effective moment of the f ion is 2.7 ± 0.2 μB, a mean over Np³⁺ and Np⁴⁺ ions, fitted from 70 to 300 K, from a modified Curie–Weiss fit, on ground single crystals (Jin et al., Inorganic Chemistry, 2011).", "A real order can be non-collinear, or repeat over a longer distance than any of the few arrangements that are calculated.", "Measured: volume 21.89 Å³/atom (100 K, diffraction)."], "notes_on_the_results": {"notes": ["Through its 7 S, Np1 shares edges with 10 Np, and corners with 4 Np. Through its 8 S, Np2 shares faces with 4 Np, edges with 5 Np, and corners with 8 Np.", "The relaxed crystal is itself among the listed phases, one from the Materials Project, and the Materials Project or the COD lists a sample in its space group.", "The magnetic order is undecided, since the runs disagree on how the lowest states rank.", "The magnetic order is in doubt, since the runs that ranked the orders may have filled the orbitals differently.", "The band gap is direct, at Γ. Both edges of the gap belong to the majority spin. r²SCAN puts the filled 5f levels of neptunium too high and the empty ones too low, so the real gap may be much wider than r²SCAN's.", "Spin–orbit coupling's changes are from two runs, with it and without it. The run without it is a repeat by direct minimisation, since a first one ended in another state. The run without it has the ground state's energy to within 3 meV per atom, and no repeat with it ended clearly lower, though a few starts can't rule out a lower state."]}, "run_times": {"relaxation_and_ground_state": ["The learned potential PET-OMat, first guess at the structure, which DFT may not use (32 atoms): 9 s on 4 vCPUs (AMD EPYC).", "r²SCAN single point, 64 runs (spin-polarised): from 2.4 min (32 atoms, 24 k-points, light settings) to 32 min (32 atoms, 64 k-points) on 16 vCPUs (AMD EPYC), summing to 7.7 h.", "r²SCAN single point, 11 runs (spin-polarised): from 15 min (32 atoms, 64 k-points) to 90 min (64 atoms, 32 k-points) on 32 vCPUs, summing to 6.4 h.", "r²SCAN relaxation, 5 runs (32 atoms, spin-polarised): from 9.1 min (24 k-points, 5 steps) to 35 min (24 k-points, 6 steps) on 16 vCPUs (AMD EPYC), summing to 2.0 h.", "r²SCAN relaxation, 3 runs (spin-polarised): from 20 min (32 atoms, 72 k-points, 2 steps) to 68 min (64 atoms, 16 k-points, 4 steps) on 32 vCPUs (AMD EPYC), summing to 1.8 h.", "r²SCAN single point, with its SCF unconverged, 5 runs (spin-polarised): from 7.0 min (32 atoms, 64 k-points) to 33 min (64 atoms, 32 k-points) on 16 vCPUs (AMD EPYC), summing to 69 min.", "r²SCAN relaxation, with its SCF unconverged, 5 runs (spin-polarised): from 3.7 min (32 atoms, 24 k-points) to 14 min (64 atoms, 16 k-points) on 16 vCPUs (AMD EPYC), summing to 34 min.", "r²SCAN single point with band energies, 7 runs (32 atoms, spin-polarised): from 9.4 min to 26 min (both of those: 24 k-points, bands at 15 k-points) on 16 vCPUs, summing to 2.4 h.", "r²SCAN+SOC single point with band energies, 2 runs (32 atoms, 24 k-points, bands at 15 k-points): 30 to 52 min each on 16 vCPUs.", "r²SCAN+SOC single point with band energies (32 atoms, 24 k-points, bands at 15 k-points): 88 min on 32 vCPUs (Intel Xeon).", "r²SCAN single point with band energies, with its SCF unconverged (32 atoms, 24 k-points, bands at 15 k-points, spin-polarised): 38 min on 4 vCPUs (Intel Xeon).", "Together these used 555 vCPU-hours."]}}